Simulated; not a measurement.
{"formula": "Ti4C3N", "space_group": "Pm-3m", "property": "dilute substitutional solute", "of": {"solute": "Ir"}, "method": {"name": "r²SCAN supercell, relaxed in a fixed cell and corrected for its strain", "program": "dft", "known_error": "In pure non-magnetic metals, plain r²SCAN missed 22 measured heats of solution by 0.13 eV on average and up to 0.5, 32 changes of volume by 0.6 Å³ and up to 3.8, with transition metals' the worst, and 18 bindings with a vacancy by 0.07 eV and up to 0.2, and all three heats at saturation were 0.3 to 0.7 eV too high; no compound was checked."}, "notes": ["One atom of Ir took the place of one of Ti or N or C in a supercell of 72 atoms that repeats every 9.6 Å, and the atoms were relaxed in the fixed cell. Each of four unlike sites was calculated.", "No site between the atoms was calculated. Each relaxation kept its starting symmetry, so a lower form with less would have been missed. Zero-point motion and the entropy of vibrations are left out.", "Only the kinds of vacancy beside the solute were calculated, and the host's commonest may be another.", "An element's sites are numbered in the order in which the structure lists them."], "values": {"replaces": "Ti", "site": ["Ti", "1a", 0, 0, 0], "heat_of_solution_from_its_element_eV": 2.13, "chemical_potential_of_the_replaced_atom_for_that_heat_from_its_element_eV": -2.0, "heat_of_solution_at_saturation_eV": 2.5, "change_of_volume_Å3_per_solute_atom": -0.2, "strongest_binding_with_a_neighbouring_vacancy_that_is_not_rare_at_that_chemical_potential_eV": 1.1, "that_vacancy_is_of": "C"}, "structure": {"cell": {"a": 4.301}, "sites": [["Ti", "1a", 0, 0, 0], ["Ti", "3c", 0, 0.5, 0.5], ["C", "3d", 0.5, 0, 0], ["N", "1b", 0.5, 0.5, 0.5]], "relaxed_in": "r²SCAN", "starting_structure": "an ordered model of a disordered alloy, made by putting other elements into a structure from the Materials Project or the Crystallography Open Database and relaxing it with the learned potential PET-OMat"}, "ground_state": {"method": "r²SCAN", "program": "dft", "energy_above_hull_meV_per_atom": 0, "magnetic_order": "none"}, "notes_on_the_results": {"notes": ["Its heat of solution on Ti1 is 2.13 eV, counted from fcc Ir (space group Fm-3m). That is for the growth of the host that favours the solute most, with a chemical potential, counted from the element at 0 K, of −2.00 eV for Ti, in equilibrium with elemental C and solid Ti₃C₂N from Alexandria. It would be 2.78 eV on Ti2, 4.64 eV on N and 4.93 eV on C, in the growth that favours each. So those differences aren't site preferences. In a growth in which the host is poorest in Ti, the Ir prefers the site of Ti1 to that of N by 3.62 eV. In a growth in which the host is poorest in N, the Ir prefers the site of Ti1 to that of N by 1.46 eV. In a growth in which the host is poorest in C, the Ir prefers the site of Ti1 to that of N by 1.46 eV. At saturation the heat on Ti1 is 2.50 eV, with chemical potentials, counted from the elements at 0 K, of −0.38 eV for Ir and −2.00 eV for Ti, in equilibrium with elemental C, solid Ti₃C₂N from Alexandria and solid TiIr₃ from the Materials Project. That heat depends on how stable solid Ti₃C₂N really is, for which only a predicted structure was used. The higher that is, the less dissolves.", "Relaxing moves the nearest atoms: 6 C by 0.03 Å outwards on average. By the cell's stress and the host's bulk modulus, each atom of Ir would hardly change the crystal's volume, by −0.2 Å³. The Ir has next to no moment.", "Its binding energy with a vacancy of C at 2.15 Å is 1.10 eV, so they attract. There the Ir, which is on Ti1, hardly moves towards the empty site or away. With other neighbours it is 0.42 eV for Ti2 at 3.04 Å. Each is counted from the solute and the vacancy in cells of their own, with every cell corrected for its strain. A lone vacancy takes 0.77 eV on C and 4.93 eV on Ti2, in the growth for which the heat of solution is given. A kind that takes over 0.3 eV more than the cheapest is rare, and its binding doesn't count."]}, "run_times": {"this_property": ["Choice of a supercell: 3 s on 16 vCPUs (AMD EPYC).", "r²SCAN single point, 21 runs: from 13 s (8 atoms, 1,944 k-points) to 11 min (71 atoms, 6×6×6 k-mesh) on 16 vCPUs, summing to 44 min.", "r²SCAN relaxation in a fixed cell, 16 runs (3×3×3 k-mesh): from 22 s (72 atoms, 4 steps) to 3.4 min (71 atoms, 6 steps) on 16 vCPUs, summing to 15 min.", "Together these used 16 vCPU-hours.", "Its runs, timed or not, include those on the perfect crystal, but not any shared ones behind its elements' energies and its competing phases."]}}